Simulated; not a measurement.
{"formula": "K3Pb2PaO6", "space_group": "P-3m1", "property": "band gap", "method": {"name": "HSE06, without phonons or spin–orbit coupling, but for the values that name the coupling", "program": "dft", "known_error": "In our three tests on gaps that end in an empty f level, HSE06 without spin–orbit coupling lay 0 to 1.1 eV above the measured optical gap."}, "notes": ["HSE06's band edges were sought on its k-mesh, at points where the ground state's bands lie at or near their edges, and where its own levels pointed to a narrower gap. So a place that symmetry doesn't fix is usually taken from those bands, and is only rough.", "The change that spin–orbit coupling makes to the gap is from HSE06 made self-consistent with it.", "Coordinates of k are in the reciprocal axes of the conventional cell.", "The remaining notes are on the crystal's structure and ground state.", "Few compounds of Pa have been made, so a missing competing phase is likelier than usual."], "structure": {"cell": {"a": 6.173, "c": 7.126}, "sites": [["K", "1a", 0, 0, 0], ["K", "2d", "1/3", "2/3", 0.3713], ["Pb", "2d", "1/3", "2/3", 0.8478], ["Pa", "1b", 0, 0, 0.5], ["O", "6i", 0.1643, 0.8357, 0.6802]], "relaxed_in": "r²SCAN", "starting_structure": "a calculated one from the Alexandria database"}, "values": {"band_gap_eV": 3.75, "gap_type": "indirect", "valence_top_at": "near k = (0, 0.38, 0.4)", "conduction_bottom_at": "K", "least_direct_gap_eV": 4.02, "least_direct_gap_at": "near k = (0.22, 0.34, 0.42)", "band_gap_with_spin_orbit_eV": 3.66, "least_direct_gap_with_spin_orbit_eV": 3.82}, "ground_state": {"method": "r²SCAN", "program": "dft", "energy_above_hull_meV_per_atom": 0, "band_gap_eV": 3.14, "band_gap_with_spin_orbit_eV": 3.02, "magnetic_order": "none"}, "run_times": {"this_property": ["HSE06 single point with band energies, 2 runs (12 atoms): 33 s (3×3×3 k-mesh, bands at 7 k-points) and 41 s (18 k-points, bands at 3 k-points) on 16 vCPUs.", "HSE06+SOC single point with band energies (12 atoms, 18 k-points, bands at 3 k-points): 2.0 min on 16 vCPUs (AMD EPYC).", "Together these used 52 vCPU-minutes."]}}